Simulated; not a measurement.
{"material": "amorphous Al₆₉Y₃₁ oxide", "family": "silicate glasses and oxynitrides", "design": {"base": "Al", "second": "Y", "second_percent": 31, "third": null, "third_percent": 0, "fourth": null, "fourth_percent": 0, "nitrogen": 0}, "nominal_atomic_percent": {"Al": 27.6, "O": 60.0, "Y": 12.4}, "method": "One cell of this glass, which learned potentials quenched from the melt and DFT then relaxed. One cell's values scatter about the glass's. Springs kept the hot anions from pairing. So fast a quench leaves more disorder than a real glass has, and the composition may really crystallise or unmix. VASP then calculated the cells in r²SCAN+rVV10 at one k-point, without spin. A cell counts as relaxed if no force is over 0.15 eV/Å. A learned potential proposes how the ions follow a strain or a field, and directions in which it slides are pinned. That can leave one cell's modulus a fifth too high. The moduli are Voigt's averages, an upper bound. Neighbours are counted within 1.32 times the cation's usual distance to its three nearest anions, and their means are over the cations. The mean bond length averages each kind of bond's median. The formation energy is from the elements' crystals and molecules, whose runs had their own cutoff and k-meshes, with no correction. The electrons' responses are plain r²SCAN's. The spectrum is of independent electrons on a finer mesh, with the empty bands raised by HSE06's shift. Tauc's line is fitted where α is 30,000 to 200,000 per cm, and no gap is given where it ends well below the cells' lowest transitions. The index is at 633 nm, from ε∞ in a finite field, with that spectrum's dispersion.", "check_against_measurements": {"summary": "Against measurements on dense films and bulk glasses of oxides and oxynitrides, this method's mean error, and its root-mean-square error in a change, were: density 1% low and 5% (45 cases); Young's modulus 18% low and 21% (29 cases); index 1% high and 3% (34 cases); dielectric constant κ 3% low and 37% (76 cases); Tauc gap 13% low and 23% (31 cases, and 1 with no value). Over amorphous materials of all sorts, they were 1% high and 2% for 50 bond lengths, and 1% high and 13% for 53 coordination numbers. No formation energy or thermal conductivity was compared.", "properties": {"density": {"bar": "met", "least_change_taken_as_resolved": "12%"}, "Young's modulus": {"bar": "missed, with an error in a change of 21% (23% among films), against a bar of 11% and 64% for predicting no change", "least_change_taken_as_resolved": "26%"}, "refractive index": {"bar": "missed, with an error in a change of 4.1% among films, against a bar of 3.5% and 19% for predicting no change", "least_change_taken_as_resolved": "7%"}, "dielectric constant κ": {"bar": "missed, with an error in a change of 37% (45% among films), against a bar of 15% and 90% for predicting no change", "least_change_taken_as_resolved": "45%"}, "Tauc gap": {"bar": "missed, with an error in a change of 23%, against a bar of 9% and 39% for predicting no change", "least_change_taken_as_resolved": "26%"}, "mean bond length": {"bar": "missed, with an error in a change of 2.7% among films, against a bar of 2% and 22% for predicting no change", "least_change_taken_as_resolved": "4%"}, "mean coordination number": {"bar": "missed, with an error in a change of 13% (15% among films), against a bar of 10% and 69% for predicting no change", "least_change_taken_as_resolved": "17%"}}}, "atoms_in_the_cell": {"Al": 27, "O": 60, "Y": 13}, "density_g_per_cm3": 3.952, "youngs_modulus_gpa": 117.603, "mean_coordination": 5.2, "mean_bond_length_angstrom": 2.023, "formation_energy_ev_per_atom": -3.434, "static_dielectric_constant": 13.383, "refractive_index": 1.793, "tauc_gap_ev": 5.81, "bulk_modulus_gpa": 96.615, "shear_modulus_gpa": 45.332, "electronic_dielectric_constant": 3.154, "hse06_gap_between_levels_at_gamma_ev": 5.439, "failures": [], "structure_from_the_learned_potential": {"cubic_cell_side_angstrom": 10.624, "positions_angstrom": {"Al": [[3.426, 4.316, 7.272], [5.843, 0.927, 4.744], [4.627, 8.967, 2.138], [4.044, 8.642, 5.361], [9.925, 6.217, 1.828], [4.944, 5.674, 4.355], [5.878, 6.833, 1.428], [6.001, 3.592, 6.466], [0.988, 4.856, 8.072], [3.486, 1.732, 5.726], [8.939, 5.678, 6.907], [3.452, 7.206, 7.201], [7.415, 9.957, 2.102], [3.168, 6.996, 10.329], [3.897, 3.183, 2.999], [10.193, 2.234, 7.86], [1.475, 4.5, 0.291], [8.584, 2.665, 5.429], [1.334, 9.499, 0.384], [1.402, 2.166, 1.537], [7.454, 2.222, 8.594], [6.573, 2.136, 2.575], [10.38, 8.98, 2.998], [4.085, 0.087, 10.495], [9.307, 3.216, 2.513], [2.485, 1.696, 9.036], [6.969, 9.846, 9.66]], "O": [[1.027, 0.491, 1.607], [2.388, 5.752, 7.321], [0.298, 4.798, 9.676], [1.815, 1.296, 5.124], [10.366, 9.008, 7.349], [8.574, 7.192, 5.952], [3.783, 4.909, 3.304], [9.183, 6.632, 0.326], [2.442, 8.485, 6.411], [9.469, 1.281, 6.506], [7.096, 2.351, 4.346], [4.99, 8.37, 6.941], [10.304, 9.629, 10.378], [4.152, 7.491, 1.185], [6.17, 4.863, 5.26], [4.142, 10.439, 5.308], [5.239, 9.63, 9.696], [4.36, 1.845, 4.022], [1.18, 5.851, 4.508], [4.036, 6.762, 5.374], [3.074, 0.966, 7.407], [4.066, 7.014, 8.862], [8.045, 2.351, 1.678], [0.292, 3.601, 7.031], [3.93, 10.436, 1.593], [4.313, 1.592, 9.623], [0.894, 5.503, 1.678], [2.437, 10.513, 9.981], [9.674, 7.338, 3.187], [3.713, 8.601, 3.585], [6.719, 10.373, 5.722], [7.552, 2.953, 6.992], [10.507, 6.212, 7.52], [9.089, 2.413, 9.244], [7.153, 0.486, 8.407], [5.214, 3.019, 1.807], [6.295, 5.939, 0.012], [5.246, 1.965, 6.331], [9.087, 10.024, 2.509], [5.101, 4.534, 7.725], [2.274, 2.823, 0.215], [6.676, 3.25, 9.734], [3.05, 5.32, 0.189], [6.048, 6.311, 3.093], [7.996, 5.546, 8.351], [6.309, 0.387, 2.974], [10.491, 2.938, 1.241], [1.666, 7.865, 10.162], [9.834, 2.687, 4.068], [2.181, 2.77, 2.935], [2.586, 3.51, 8.545], [8.823, 4.901, 2.362], [0.793, 1.266, 8.562], [0.58, 9.414, 4.52], [7.557, 10.56, 0.458], [7.731, 8.533, 8.763], [3.152, 3.521, 5.766], [1.275, 8.655, 2.064], [6.347, 8.552, 1.855], [8.909, 4.547, 5.543]], "Y": [[1.079, 3.64, 4.874], [9.549, 0.885, 0.465], [8.374, 4.592, 10.296], [4.627, 3.679, 10.245], [6.225, 6.841, 8.507], [8.375, 9.783, 6.841], [2.367, 6.601, 2.876], [0.413, 7.482, 5.739], [7.975, 5.989, 4.177], [10.114, 7.75, 9.305], [2.369, 10.601, 3.439], [1.207, 10.535, 6.745], [5.051, 10.584, 7.492]]}}, "structure_relaxed_by_dft": {"cubic_cell_side_angstrom": 10.612, "positions_angstrom": {"Al": [[3.427, 4.328, 7.254], [5.84, 0.919, 4.74], [4.629, 8.967, 2.135], [4.062, 8.64, 5.353], [9.894, 6.21, 1.838], [4.932, 5.665, 4.347], [5.873, 6.823, 1.426], [6.003, 3.585, 6.456], [1.001, 4.836, 8.064], [3.489, 1.731, 5.72], [8.935, 5.666, 6.9], [3.47, 7.204, 7.188], [7.41, 9.945, 2.097], [3.173, 6.997, 10.318], [3.895, 3.182, 2.993], [10.177, 2.23, 7.848], [1.465, 4.502, 0.292], [8.583, 2.651, 5.423], [1.328, 9.501, 0.38], [1.398, 2.157, 1.522], [7.443, 2.205, 8.58], [6.557, 2.131, 2.572], [10.367, 8.968, 3.002], [4.077, 0.1, 10.486], [9.287, 3.207, 2.518], [2.478, 1.717, 9.034], [6.958, 9.83, 9.651]], "O": [[1.025, 0.48, 1.588], [2.384, 5.763, 7.301], [0.285, 4.79, 9.663], [1.817, 1.303, 5.117], [10.365, 8.99, 7.355], [8.547, 7.196, 5.977], [3.762, 4.906, 3.299], [9.152, 6.624, 0.335], [2.459, 8.494, 6.407], [9.466, 1.271, 6.498], [7.099, 2.336, 4.338], [5.008, 8.369, 6.937], [10.281, 9.615, 10.36], [4.153, 7.492, 1.179], [6.157, 4.837, 5.238], [4.146, 10.439, 5.3], [5.227, 9.628, 9.69], [4.372, 1.86, 4.025], [1.185, 5.853, 4.499], [4.052, 6.758, 5.383], [3.067, 0.982, 7.401], [4.07, 6.994, 8.849], [8.028, 2.35, 1.67], [0.283, 3.596, 7.014], [3.915, 10.432, 1.595], [4.304, 1.606, 9.609], [0.875, 5.495, 1.679], [2.433, 10.511, 9.966], [9.65, 7.337, 3.186], [3.711, 8.593, 3.582], [6.716, 10.351, 5.71], [7.551, 2.946, 6.983], [10.503, 6.193, 7.51], [9.077, 2.404, 9.234], [7.148, 0.472, 8.394], [5.204, 3.019, 1.798], [6.267, 5.907, 0.011], [5.248, 1.962, 6.334], [9.081, 10.021, 2.511], [5.103, 4.535, 7.712], [2.259, 2.82, 0.195], [6.669, 3.237, 9.721], [3.039, 5.321, 0.195], [6.031, 6.309, 3.092], [8.0, 5.522, 8.349], [6.296, 0.38, 2.965], [10.475, 2.936, 1.244], [1.669, 7.863, 10.156], [9.83, 2.672, 4.065], [2.186, 2.752, 2.918], [2.558, 3.533, 8.516], [8.802, 4.892, 2.376], [0.79, 1.274, 8.563], [0.581, 9.401, 4.521], [7.545, 10.552, 0.457], [7.718, 8.508, 8.766], [3.156, 3.523, 5.755], [1.269, 8.647, 2.061], [6.348, 8.539, 1.848], [8.894, 4.547, 5.528]], "Y": [[1.086, 3.635, 4.857], [9.535, 0.89, 0.452], [8.373, 4.567, 10.296], [4.636, 3.699, 10.238], [6.233, 6.809, 8.499], [8.357, 9.705, 6.821], [2.355, 6.604, 2.858], [0.452, 7.474, 5.758], [7.958, 6.003, 4.185], [10.097, 7.728, 9.3], [2.362, 10.587, 3.441], [1.193, 10.535, 6.747], [5.041, 10.578, 7.49]]}}, "run_times": ["melt and quench on the learned potential PET-MAD-S 1.6 (with VASP's single points, to correct its pressure), 5 runs (100 atoms): 6,288 to 6,610 s each on 4 vCPUs (AMD EPYC).", "r²SCAN+rVV10 relaxation in VASP, 6 runs (100 atoms): 213 to 367 s each on 16 vCPUs (Intel Xeon).", "r²SCAN response to a field in VASP, 4 runs (100 atoms): 639 to 1,488 s each on 16 vCPUs (AMD EPYC, Intel Xeon).", "r²SCAN+rVV10 force constants in VASP, 4 runs (100 atoms): 425 to 696 s each on 16 vCPUs (AMD EPYC).", "r²SCAN+rVV10 elastic constants in VASP, 6 runs (100 atoms): 572 to 1,170 s each on 16 vCPUs (AMD EPYC, Intel Xeon).", "HSE06 levels in VASP, 4 runs (100 atoms): 166 to 204 s each on 16 vCPUs (AMD EPYC, Intel Xeon).", "r²SCAN optical spectrum in VASP, 4 runs (100 atoms): 491 to 944 s each on 16 vCPUs (Intel Xeon).", "melt and quench on the learned potential PET-MAD-S 1.6 (100 atoms): 6,964 s on 4 vCPUs (AMD EPYC)."]}